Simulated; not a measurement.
{"formula": "Y3InO", "space_group": "P4/nmm", "property": "orbital make-up of the electronic states", "method": {"name": "r²SCAN, with Löwdin's projections of the states", "program": "our DFT code", "known_error": "In our tests on 61 crystals, our DFT code and VASP agreed within 0.05 eV on a centre and 1 point on a share nine times in ten, but another choice of orbitals often changes a share by 10 to 60% of itself, and typically moves a centre by 0.1 eV, or by 0.3 for an early metal's d and 0.7 for a metal's p."}, "notes": ["Our DFT code projects the states on free atoms' orbitals, made orthogonal by Löwdin's method, and our own script averages over energy, so counts and shares are approximate.", "A shell's centre is the mean energy of the middle 80% of its filled states, over all its element's atoms, and its marks are the means around their 10% and 90% points. Its count includes its share of the bonds, so a formally empty shell has one too.", "What a shell has below the lowest energy that is counted, as in the 2s bands of N, O and F, is left out, so its count can be short.", "Energies are from the Fermi level, and states are counted down to −12 eV, or −17 for In 5s. A shell may have gaps between its marks, so its centre is a mean and needn't be a level. Weight in a distant band can pull a mark far out, and the centre too.", "Densities of states are of both spins, and are converged to about 5%, except beside narrow peaks and in dips. Those at the Fermi level are averaged over about 0.1 eV, so beside a steep edge they take in its tail.", "The rest of the states lies in shells that aren't named, such as most elements' outer s, or in no orbital, as between the atoms. Most metals' empty p shells aren't projected on, so their neighbours' counts and shares take in part of that weight.", "The d shell of Y is wide enough to take in part of the neighbours' states, so its weight in the filled states and at the Fermi level can be too high.", "These states are calculated without spin–orbit coupling, which would split In 5p."], "values": {"filled_shells": {"Y 4d": {"electrons_per_atom": 1.9, "centre_eV": -1.91, "lower_mark_eV": -6.2, "upper_mark_eV": -0.4}, "In 5s": {"electrons_per_atom": 1.2, "centre_eV": -5.51, "lower_mark_eV": -6.5, "upper_mark_eV": -4.1}, "In 5p": {"electrons_per_atom": 2.5, "centre_eV": -1.51, "lower_mark_eV": -3.0, "upper_mark_eV": -0.6}, "O 2p": {"electrons_per_atom": 4.9, "centre_eV": -6.14, "lower_mark_eV": -6.9, "upper_mark_eV": -5.4}}, "states_at_the_fermi_level_per_eV_per_atom": 0.31, "mean_states_per_eV_per_atom_in_ranges_from_the_fermi_level": {"−1.5 to 0 eV": 0.7, "−0.3 to 0 eV": 0.35, "0 to 0.3 eV": 0.36, "0 to 1.5 eV": 0.7}, "shares_at_the_fermi_level_percent": {"Y 4d": 76, "In 5p": 14, "O 2p": 2, "In 5s": 1, "the rest": 8}, "states_at_the_fermi_level_per_eV_per_atom_of_its_element": {"Y 4d": 0.39, "In 5s": 0.011, "In 5p": 0.21, "O 2p": 0.033}}, "structure": {"origin_choice": 2, "cell": {"a": 4.579, "c": 11.16}, "sites": [["Y", "2a", 0.75, 0.25, 0], ["Y", "2b", 0.75, 0.25, 0.5], ["Y", "2c", 0.25, 0.25, 0.249], ["In", "2c", 0.25, 0.25, 0.7339], ["O", "2c", 0.25, 0.25, 0.0482]], "relaxed_in": "r²SCAN", "starting_structure": "a calculated one from the Alexandria database"}, "ground_state": {"method": "r²SCAN", "program": "our DFT code", "energy_above_hull_meV_per_atom": 54, "magnetic_order": "none"}, "notes_on_the_results": {"notes": ["Within 1.5 eV of the Fermi level the density of states, per eV and atom and averaged over about 0.1 eV, is highest (1.12) at −0.45 eV. It stays above half of that from −1.43 to −0.28 eV. Within 1.5 eV of the Fermi level it is lowest (0.27) at −0.10 eV.", "The remaining notes are on the crystal's structure and ground state.", "Another structure of this formula, one built by analogy with a form of Pr₃InO, in space group Pm-3m, lies 39 meV per atom below the crystal."]}, "run_times": {"this_property": ["Our DFT code, r²SCAN single point with density of states (10 atoms, 256 k-points, 1,176-point k-mesh for the density of states): 18 s on 16 vCPUs (AMD EPYC)."]}}